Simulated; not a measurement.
{"formula": "C2H4N8O2Rb2", "space_group": "P2_1/c", "property": "orbital make-up of the electronic states", "method": {"name": "r²SCAN+rVV10, with Löwdin's projections of the states", "program": "our DFT code", "known_error": "In our tests on 61 crystals, our DFT code and VASP agreed within 0.05 eV on a centre and 1 point on a share nine times in ten, but another choice of orbitals often changes a share by 10 to 60% of itself, and typically moves a centre by 0.1 eV, or by 0.3 for an early metal's d and 0.7 for a metal's p."}, "notes": ["Our DFT code projects the states on free atoms' orbitals, made orthogonal by Löwdin's method, and our own script averages over energy, so counts and shares are approximate.", "A shell's centre is the mean energy of the middle 80% of its filled states, over all its element's atoms, and its marks are the means around their 10% and 90% points. Its count includes its share of the bonds, so a formally empty shell has one too.", "Energies are from the valence-band top, and states are counted down to −12 eV, or −17 for Rb 4p. A shell may have gaps between its marks, so its centre is a mean and needn't be a level. Weight in a distant band can pull a mark far out, and the centre too.", "The shares of the highest filled and the lowest empty state are means over any states that are degenerate with them. Those within 0.3 eV can differ, since a flatter band nearby can outweigh that state.", "The rest of the states lies in shells that aren't named, such as most elements' outer s, or in no orbital, as between the atoms. Most metals' empty p shells aren't projected on, so their neighbours' counts and shares take in part of that weight.", "These states are calculated without spin–orbit coupling, which would split Rb 4p.", "The remaining notes are on the crystal's structure and ground state.", "The gap in r²SCAN+rVV10 is typically 20 to 30% too narrow, by our tests."], "caution": "Some of these results are doubtful; see the notes after them.", "values": {"filled_shells": {"Rb 4p": {"electrons_per_atom": 6.0, "centre_eV": -8.67, "lower_mark_eV": -8.9, "upper_mark_eV": -8.1}, "C 2p": {"electrons_per_atom": 2.5, "centre_eV": -5.85, "lower_mark_eV": -11.0, "upper_mark_eV": -0.9}, "O 2p": {"electrons_per_atom": 5.1, "centre_eV": -3.21, "lower_mark_eV": -7.0, "upper_mark_eV": -1.1}, "N 2p": {"electrons_per_atom": 3.4, "centre_eV": -3.59, "lower_mark_eV": -9.7, "upper_mark_eV": -1.0}, "H 1s": {"electrons_per_atom": 0.4, "centre_eV": -6.43, "lower_mark_eV": -8.0, "upper_mark_eV": -3.6}}, "shares_within_0.3_eV_of_the_valence_band_top_percent": {"N 2p": 73, "C 2p": 24, "O 2p": 2, "the rest": 1}, "shares_within_0.3_eV_of_the_conduction_band_bottom_percent": {"N 2p": 64, "C 2p": 30, "the rest": 5}, "shares_of_the_highest_filled_state_percent": {"N 2p": 73, "C 2p": 24, "O 2p": 3, "the rest": 1}, "shares_of_the_lowest_empty_state_percent": {"N 2p": 63, "C 2p": 31, "the rest": 6}}, "structure": {"cell": {"a": 4.022, "b": 11.275, "c": 9.84, "beta": 92.63}, "sites": [["Rb", "4e", 0.2357, 0.0962, 0.1706], ["C", "4e", 0.0856, 0.5559, 0.994], ["O", "4e", 0.2731, 0.0903, 0.8703], ["N", "4e", 0.1039, 0.617, 0.8778], ["N", "4e", 0.2467, 0.6115, 0.0976], ["N", "4e", 0.2832, 0.7131, 0.9114], ["N", "4e", 0.3665, 0.7096, 0.042], ["H", "4e", 0.1515, 0.1059, 0.7832], ["H", "4e", 0.405, 0.1626, 0.8886]], "relaxed_in": "r²SCAN+rVV10", "starting_structure": "a calculated one from the Materials Cloud three-dimensional crystals database, as copied in the data set Massive Atomic Diversity"}, "ground_state": {"method": "r²SCAN+rVV10", "program": "our DFT code", "energy_above_hull_meV_per_atom": 162, "magnetic_order": "none"}, "notes_on_the_results": {"notes": ["What a shell has below the lowest energy that is counted, as in the 2s bands of N, O and F, is left out, so its count can be short. That limit may run through a band here, so the marks and centres of C 2p may depend on it.", "The highest energy at which Rb 4p holds most of the states is −8.36 eV, and the next band begins 0.85 eV above that."]}, "run_times": {"this_property": ["Our DFT code, r²SCAN+rVV10 single point with density of states (36 atoms, 54 k-points, 420-point k-mesh for the density of states): 74 s on 16 vCPUs (AMD EPYC)."]}}